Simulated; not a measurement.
{"formula": "(H5O2)2(SeO4)", "space_group": "P-42_1c", "property": "orbital make-up of the electronic states", "method": {"name": "r²SCAN+rVV10, with Löwdin's projections of the states", "program": "our DFT code", "known_error": "In our tests on 61 crystals, our DFT code and VASP agreed within 0.05 eV on a centre and 1 point on a share nine times in ten, but another choice of orbitals often changes a share by 10 to 60% of itself, and typically moves a centre by 0.1 eV, or by 0.3 for an early metal's d and 0.7 for a metal's p."}, "notes": ["Our DFT code projects the states on free atoms' orbitals, made orthogonal by Löwdin's method, and our own script averages over energy, so counts and shares are approximate.", "A shell's centre is the mean energy of the middle 80% of its filled states, over all its element's atoms, and its marks are the means around their 10% and 90% points. Its count includes its share of the bonds, so a formally empty shell has one too.", "What a shell has below the lowest energy that is counted, as in the 2s bands of N, O and F, is left out, so its count can be short.", "Energies are from the valence-band top, and states are counted down to −12 eV. A shell may have gaps between its marks, so its centre is a mean and needn't be a level. Weight in a distant band can pull a mark far out, and the centre too.", "The shares of the highest filled and the lowest empty state are means over any states that are degenerate with them. Those within 0.3 eV can differ, since a flatter band nearby can outweigh that state.", "These states are calculated without spin–orbit coupling, which would split Se 4p.", "The remaining notes are on the crystal's structure and ground state.", "In a crystal of molecules, the gap in r²SCAN+rVV10 was typically 35 to 45% narrower than by G₀W₀ in our tests."], "caution": "Some of these results are doubtful; see the notes after them.", "values": {"filled_shells": {"H 1s": {"electrons_per_atom": 0.4, "centre_eV": -6.75, "lower_mark_eV": -7.5, "upper_mark_eV": -4.1}, "Se 4p": {"electrons_per_atom": 1.4, "centre_eV": -4.65, "lower_mark_eV": -6.2, "upper_mark_eV": -3.1}, "O 2p": {"electrons_per_atom": 4.9, "centre_eV": -2.73, "lower_mark_eV": -7.0, "upper_mark_eV": -0.2}}, "shares_within_0.3_eV_of_the_valence_band_top_percent": {"O 2p": 99, "the rest": 1}, "shares_within_0.3_eV_of_the_conduction_band_bottom_percent": {"H 1s": 29, "O 2p": 27, "the rest": 45}, "shares_of_the_highest_filled_state_percent": {"O 2p": 99, "the rest": 1}, "shares_of_the_lowest_empty_state_percent": {"H 1s": 32, "O 2p": 23, "the rest": 45}}, "structure": {"cell": {"a": 7.602, "c": 6.163}, "sites": [["H", "4d", 0, 0.5, 0.0723], ["H", "8e", 0.004, 0.2732, 0.6697], ["H", "8e", 0.1485, 0.683, 0.1012], ["Se", "2a", 0, 0, 0], ["O", "8e", 0.0556, 0.6481, 0.5642], ["O", "8e", 0.103, 0.1475, 0.8512]], "relaxed_in": "r²SCAN+rVV10", "starting_structure": "a calculated one from the Open Quantum Materials Database"}, "ground_state": {"method": "r²SCAN+rVV10", "program": "our DFT code", "energy_above_hull_meV_per_atom": 1, "magnetic_order": "none"}, "notes_on_the_results": {"notes": ["The rest of the states lies in shells that aren't named, such as most elements' outer s, or in no orbital, as between the atoms. At the conduction-band bottom it is so large that the named shells are a poor description."]}, "run_times": {"this_property": ["Our DFT code, r²SCAN+rVV10 single point with density of states (38 atoms, 4×4×4 k-mesh, 576-point k-mesh for the density of states): 39 s on 16 vCPUs (AMD EPYC)."]}}